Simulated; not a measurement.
{"formula": "CaMg2Ga", "space_group": "P4/nmm", "property": "orbital make-up of the electronic states", "method": {"name": "r²SCAN, with Löwdin's projections of the states", "program": "our DFT code", "known_error": "In our tests on 61 crystals, our DFT code and VASP agreed within 0.05 eV on a centre and 1 point on a share nine times in ten, but another choice of orbitals often changes a share by 10 to 60% of itself, and typically moves a centre by 0.1 eV, or by 0.3 for an early metal's d and 0.7 for a metal's p."}, "notes": ["Our DFT code projects the states on free atoms' orbitals, made orthogonal by Löwdin's method, and our own script averages over energy, so counts and shares are approximate.", "A shell's centre is the mean energy of the middle 80% of its filled states, over all its element's atoms, and its marks are the means around their 10% and 90% points. Its count includes its share of the bonds, so a formally empty shell has one too.", "Energies are from the Fermi level, and states are counted down to −17 eV. A shell may have gaps between its marks, so its centre is a mean and needn't be a level. Weight in a distant band can pull a mark far out, and the centre too.", "Densities of states are of both spins, and are converged to about 5%, except beside narrow peaks and in dips. Those at the Fermi level are averaged over about 0.1 eV, so beside a steep edge they take in its tail.", "The rest of the states lies in shells that aren't named, such as most elements' outer s, or in no orbital, as between the atoms. Most metals' empty p shells aren't projected on, so their neighbours' counts and shares take in part of that weight.", "The empty d shell of Ca is projected on for the shares, and not for the counts.", "The d shell of Ca is wide enough to take in part of the neighbours' states, so its weight at the Fermi level can be too high."], "caution": "The crystal's structure or ground state is in some doubt; see the notes after the results.", "structure": {"origin_choice": 2, "cell": {"a": 4.248, "c": 10.966}, "sites": [["Ca", "2c", 0.25, 0.25, 0.2536], ["Mg", "2a", 0.75, 0.25, 0], ["Mg", "2c", 0.25, 0.25, 0.57], ["Ga", "2c", 0.25, 0.25, 0.8304]], "relaxed_in": "r²SCAN", "starting_structure": "a calculated one from the Alexandria database"}, "values": {"filled_shells": {"Ga 4s": {"electrons_per_atom": 1.7, "centre_eV": -6.15, "lower_mark_eV": -7.4, "upper_mark_eV": -2.5}, "Ga 4p": {"electrons_per_atom": 3.6, "centre_eV": -1.77, "lower_mark_eV": -3.7, "upper_mark_eV": -0.4}}, "states_at_the_fermi_level_per_eV_per_atom": 0.4, "mean_states_per_eV_per_atom_in_ranges_from_the_fermi_level": {"−1.5 to 0 eV": 0.5, "−0.3 to 0 eV": 0.4, "0 to 0.3 eV": 0.39, "0 to 1.5 eV": 0.53}, "shares_at_the_fermi_level_percent": {"Ga 4p": 44, "Ca 3d": 22, "Ga 4s": 2, "the rest": 32}, "states_at_the_fermi_level_per_eV_per_atom_of_its_element": {"Ca 3d": 0.35, "Ga 4s": 0.027, "Ga 4p": 0.71}}, "ground_state": {"method": "r²SCAN", "program": "our DFT code", "energy_above_hull_meV_per_atom": 41, "magnetic_order": "none"}, "notes_on_the_results": {"notes": ["Within 1.5 eV of the Fermi level the density of states, per eV and atom and averaged over about 0.1 eV, is highest (0.70) at +1.30 eV. Within 1.5 eV of the Fermi level it is lowest (0.36) at +0.45 eV.", "The remaining notes are on the crystal's structure and ground state.", "The crystal lies 41 meV per atom above another structure of this formula, one from Alexandria in space group Cmcm."]}, "run_times": {"this_property": ["Our DFT code, r²SCAN single point with density of states, 2 runs (8 atoms, 324 k-points, 1,536-point k-mesh for the density of states): 7 to 8 s each on 16 vCPUs (AMD EPYC).", "Of these, the runs added for the analysis of the shells (methods run: r²SCAN) used 2.1 vCPU-minutes.", "Of these, the runs added for the analysis of the Fermi level (methods run: r²SCAN) used 1.9 vCPU-minutes.", "A calculation may also rest on runs that weren't added for it."]}}